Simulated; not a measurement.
{"series": "Crystals in P6_3/mmc with 2 C, 4 V and 2 X in the primitive cell: Hall coefficients", "what_changes": "the element X, and at times its site or the structure's type", "about": "These values are gathered from the members' own records, and the series may have further members that aren't given here. A pair of members is compared in the methods that have both. The methods disagree on it if two put it in opposite orders, each by more than any stated margin, and it's otherwise too close to tell if one is within that margin. Signs are counted likewise. A percentage is null where the mean size is within the margin. Agreement between methods doesn't show that they're right.", "quantities": [{"quantity": "the mean weak-field Hall coefficient at 295 K, for equal mean free paths, in 1e-10 m³/C", "methods_and_checks": ["Plane-wave PAW DFT, on perfect crystals at zero pressure, some of which may really be disordered, or stable only at another pressure or temperature. The main method is r²SCAN. Every method takes the main one's 0 K lattice. The transport is semiclassical, and the scattering isn't calculated: all states are assumed to have equal paths. The mean is a third of the Hall tensor's trace, and is negative for electrons. Our Hall coefficients missed their lab check, which was fixed beforehand for equal paths. In 15 nonmagnetic compounds at room temperature, two of them silicides and none an aluminide, the main method's differed from the measured ones by a median 59%, with one sign wrong, and 5 of 14 elements' signs were wrong too. For equal times the compounds' differed by 57%, with no sign wrong. With the phonons' own scattering they differed by 39%, with no sign wrong, in the 14 that gave a value. Most of the measurements are of films or were read off figures, and three doubtful ones were left out. Other studies of three of our worst misses, which we looked for only afterwards, differ from those used by up to tenfold and lie nearer to ours, so these figures may overstate our errors up to twofold."], "members": [{"member": "V2AlC (P6_3/mmc)", "note": "In HSE06 the program warned of a possible lower state, with a gap or unpaired spins, though true metals can get that warning too. None was searched for. For a field along at least one axis, the Hall coefficient's sign depends on the scattering. In r²SCAN its ρλ differs 3.5-fold between directions, so a polycrystal's Hall coefficient can lie far from this mean.", "r²SCAN": -0.678, "PBEsol": -0.176, "LAK": -1.04, "HSE06": -1.22}, {"member": "V2GaC (P6_3/mmc)", "note": "In HSE06 the program warned of a possible lower state, with a gap or unpaired spins, though true metals can get that warning too. None was searched for.", "r²SCAN": -1.01, "PBEsol": -1.26, "LAK": -0.698, "HSE06": -0.886, "r²SCAN with spin–orbit coupling": -0.973}, {"member": "V2GeC (P6_3/mmc)", "note": "In HSE06 the program warned of a possible lower state, with a gap or unpaired spins, though true metals can get that warning too. None was searched for. The mean Hall coefficient's sign depends on the scattering: r²SCAN's for equal paths is the opposite of that for the phonons' own scattering in r²SCAN, and so may be wrong. In r²SCAN its bands' parts of the mean Hall coefficient for equal paths nearly cancel, so unequal scattering could change even its sign.", "r²SCAN": -1.31, "PBEsol": -1.46, "LAK": -1.34, "HSE06": -2.02, "r²SCAN with spin–orbit coupling": -1.23}, {"member": "V2CAs (P6_3/mmc)", "note": "In HSE06 the program warned of a possible lower state, with a gap or unpaired spins, though true metals can get that warning too. None was searched for.", "r²SCAN": -1.52, "PBEsol": -1.6, "LAK": -1.59, "HSE06": -1.33, "r²SCAN with spin–orbit coupling": -1.6}], "agreement": {"margin": 0.05, "all methods": {"on_each_member's_sign": {"agree": 4, "disagree": 0}, "on_each_pair's_order": {"agree": 4, "disagree": 2}}, "PBEsol against r²SCAN": {"on_each_member's_sign": {"agree": 4, "disagree": 0}, "on_each_pair's_order": {"agree": 6, "disagree": 0}, "mean_difference": 0.0055, "mean_absolute_difference_as_percent_of_the_mean_size": 21.7, "mean_absolute_difference_in_changes_between_members_as_percent_of_their_mean_size": 82.3}, "LAK against r²SCAN": {"on_each_member's_sign": {"agree": 4, "disagree": 0}, "on_each_pair's_order": {"agree": 5, "disagree": 1}, "mean_difference": -0.0375, "mean_absolute_difference_as_percent_of_the_mean_size": 17.1, "mean_absolute_difference_in_changes_between_members_as_percent_of_their_mean_size": 73.0}, "HSE06 against r²SCAN": {"on_each_member's_sign": {"agree": 4, "disagree": 0}, "on_each_pair's_order": {"agree": 4, "disagree": 2}, "mean_difference": -0.234, "mean_absolute_difference_as_percent_of_the_mean_size": 34.7, "mean_absolute_difference_in_changes_between_members_as_percent_of_their_mean_size": 119.1}, "r²SCAN with spin–orbit coupling against r²SCAN": {"on_each_member's_sign": {"agree": 3, "disagree": 0}, "on_each_pair's_order": {"agree": 3, "disagree": 0}, "mean_difference": 0.0123, "mean_absolute_difference_as_percent_of_the_mean_size": 5.1, "mean_absolute_difference_in_changes_between_members_as_percent_of_their_mean_size": 31.4}}}, {"quantity": "the mean weak-field Hall coefficient at 295 K, for equal relaxation times, in 1e-10 m³/C", "methods_and_checks": ["Plane-wave PAW DFT, on perfect crystals at zero pressure, some of which may really be disordered, or stable only at another pressure or temperature. The main method is r²SCAN. Every method takes the main one's 0 K lattice. The transport is semiclassical, and the scattering isn't calculated: all states are assumed to have equal times. The mean is a third of the Hall tensor's trace, and is negative for electrons. Our Hall coefficients missed their lab check, which was fixed beforehand for equal paths. In 15 nonmagnetic compounds at room temperature, two of them silicides and none an aluminide, the main method's differed from the measured ones by a median 59%, with one sign wrong, and 5 of 14 elements' signs were wrong too. For equal times the compounds' differed by 57%, with no sign wrong. With the phonons' own scattering they differed by 39%, with no sign wrong, in the 14 that gave a value. Most of the measurements are of films or were read off figures, and three doubtful ones were left out. Other studies of three of our worst misses, which we looked for only afterwards, differ from those used by up to tenfold and lie nearer to ours, so these figures may overstate our errors up to twofold."], "members": [{"member": "V2AlC (P6_3/mmc)", "note": "In HSE06 the program warned of a possible lower state, with a gap or unpaired spins, though true metals can get that warning too. None was searched for. For a field along at least one axis, the Hall coefficient's sign depends on the scattering. In r²SCAN its ρλ differs 3.5-fold between directions, so a polycrystal's Hall coefficient can lie far from this mean.", "r²SCAN": -1.55, "PBEsol": -1.53, "LAK": -1.65, "HSE06": -1.76}, {"member": "V2GaC (P6_3/mmc)", "note": "In HSE06 the program warned of a possible lower state, with a gap or unpaired spins, though true metals can get that warning too. None was searched for.", "r²SCAN": -2.22, "PBEsol": -2.3, "LAK": -2.15, "HSE06": -2.33, "r²SCAN with spin–orbit coupling": -2.17}, {"member": "V2GeC (P6_3/mmc)", "note": "In HSE06 the program warned of a possible lower state, with a gap or unpaired spins, though true metals can get that warning too. None was searched for. The mean Hall coefficient's sign depends on the scattering: r²SCAN's for equal paths is the opposite of that for the phonons' own scattering in r²SCAN, and so may be wrong. In r²SCAN its bands' parts of the mean Hall coefficient for equal paths nearly cancel, so unequal scattering could change even its sign.", "r²SCAN": -0.668, "PBEsol": -0.883, "LAK": -0.498, "HSE06": -0.136, "r²SCAN with spin–orbit coupling": -0.58}, {"member": "V2CAs (P6_3/mmc)", "note": "In HSE06 the program warned of a possible lower state, with a gap or unpaired spins, though true metals can get that warning too. None was searched for.", "r²SCAN": -1.97, "PBEsol": -1.97, "LAK": -2.02, "HSE06": -1.92, "r²SCAN with spin–orbit coupling": -2.0}], "agreement": {"margin": 0.05, "all methods": {"on_each_member's_sign": {"agree": 4, "disagree": 0}, "on_each_pair's_order": {"agree": 6, "disagree": 0}}, "PBEsol against r²SCAN": {"on_each_member's_sign": {"agree": 4, "disagree": 0}, "on_each_pair's_order": {"agree": 6, "disagree": 0}, "mean_difference": -0.0687, "mean_absolute_difference_as_percent_of_the_mean_size": 4.9, "mean_absolute_difference_in_changes_between_members_as_percent_of_their_mean_size": 15.5}, "LAK against r²SCAN": {"on_each_member's_sign": {"agree": 4, "disagree": 0}, "on_each_pair's_order": {"agree": 6, "disagree": 0}, "mean_difference": 0.0225, "mean_absolute_difference_as_percent_of_the_mean_size": 6.1, "mean_absolute_difference_in_changes_between_members_as_percent_of_their_mean_size": 18.3}, "HSE06 against r²SCAN": {"on_each_member's_sign": {"agree": 4, "disagree": 0}, "on_each_pair's_order": {"agree": 6, "disagree": 0}, "mean_difference": 0.0655, "mean_absolute_difference_as_percent_of_the_mean_size": 14.1, "mean_absolute_difference_in_changes_between_members_as_percent_of_their_mean_size": 47.0}, "r²SCAN with spin–orbit coupling against r²SCAN": {"on_each_member's_sign": {"agree": 3, "disagree": 0}, "on_each_pair's_order": {"agree": 3, "disagree": 0}, "mean_difference": 0.036, "mean_absolute_difference_as_percent_of_the_mean_size": 3.5, "mean_absolute_difference_in_changes_between_members_as_percent_of_their_mean_size": 7.6}}}, {"quantity": "the mean weak-field Hall coefficient at 295 K, for the phonons' own scattering, in 1e-10 m³/C", "methods_and_checks": ["Plane-wave PAW DFT, on perfect crystals at zero pressure, some of which may really be disordered, or stable only at another pressure or temperature. The main method is r²SCAN. The linearised Boltzmann equation was solved at 295 K, at each functional's own 0 K lattice and without spin–orbit coupling, with harmonic phonons and their couplings from density-functional perturbation theory. It leaves out thermal expansion, anharmonicity, defects and all other scattering. The mean is a third of the Hall tensor's trace, and is negative for electrons. Our Hall coefficients missed their lab check, which was fixed beforehand for equal paths. In 15 nonmagnetic compounds at room temperature, two of them silicides and none an aluminide, the main method's differed from the measured ones by a median 59%, with one sign wrong, and 5 of 14 elements' signs were wrong too. For equal times the compounds' differed by 57%, with no sign wrong. With the phonons' own scattering they differed by 39%, with no sign wrong, in the 14 that gave a value. Most of the measurements are of films or were read off figures, and three doubtful ones were left out. Other studies of three of our worst misses, which we looked for only afterwards, differ from those used by up to tenfold and lie nearer to ours, so these figures may overstate our errors up to twofold."], "members": [{"member": "V2AlC (P6_3/mmc)", "note": "In HSE06 the program warned of a possible lower state, with a gap or unpaired spins, though true metals can get that warning too. None was searched for. In r²SCAN its ρλ differs 3.5-fold between directions, so a polycrystal's Hall coefficient can lie far from this mean.", "r²SCAN": -1.3}, {"member": "V2GaC (P6_3/mmc)", "note": "In HSE06 the program warned of a possible lower state, with a gap or unpaired spins, though true metals can get that warning too. None was searched for.", "r²SCAN": -2.25}, {"member": "V2GeC (P6_3/mmc)", "note": "In HSE06 the program warned of a possible lower state, with a gap or unpaired spins, though true metals can get that warning too. None was searched for.", "r²SCAN": 0.711}]}, {"quantity": "the transverse magnetoresistance at 295 K, in 10 T and for a path of 10 nm, in %", "methods_and_checks": ["Plane-wave PAW DFT, on perfect crystals at zero pressure, some of which may really be disordered, or stable only at another pressure or temperature. The main method is r²SCAN. Every method takes the main one's 0 K lattice. The transport is semiclassical, and the scattering isn't calculated: all states are assumed to have equal paths. It's a mean over three axes at right angles, and has no lab check."], "members": [{"member": "V2AlC (P6_3/mmc)", "note": "In HSE06 the program warned of a possible lower state, with a gap or unpaired spins, though true metals can get that warning too. None was searched for.", "r²SCAN": 0.84, "PBEsol": 0.86, "LAK": 0.83, "HSE06": 0.76}, {"member": "V2GaC (P6_3/mmc)", "note": "In HSE06 the program warned of a possible lower state, with a gap or unpaired spins, though true metals can get that warning too. None was searched for.", "r²SCAN": 0.95, "PBEsol": 0.94, "LAK": 0.98, "HSE06": 0.97, "r²SCAN with spin–orbit coupling": 1.3}, {"member": "V2GeC (P6_3/mmc)", "note": "In HSE06 the program warned of a possible lower state, with a gap or unpaired spins, though true metals can get that warning too. None was searched for.", "r²SCAN": 0.75, "PBEsol": 0.67, "LAK": 0.82, "HSE06": 0.67, "r²SCAN with spin–orbit coupling": 1.5}, {"member": "V2CAs (P6_3/mmc)", "note": "In HSE06 the program warned of a possible lower state, with a gap or unpaired spins, though true metals can get that warning too. None was searched for.", "r²SCAN": 0.7, "PBEsol": 0.8, "LAK": 0.69, "HSE06": 0.65, "r²SCAN with spin–orbit coupling": 1.5}], "agreement": {"margin": 0.01, "all methods": {"on_each_member's_sign": {"agree": 4, "disagree": 0}, "on_each_pair's_order": {"agree": 2, "disagree": 3, "too_close_to_tell": 1}}, "PBEsol against r²SCAN": {"on_each_member's_sign": {"agree": 4, "disagree": 0}, "on_each_pair's_order": {"agree": 5, "disagree": 1}, "mean_difference": 0.0075, "mean_absolute_difference_as_percent_of_the_mean_size": 6.5, "mean_absolute_difference_in_changes_between_members_as_percent_of_their_mean_size": 67.9}, "LAK against r²SCAN": {"on_each_member's_sign": {"agree": 4, "disagree": 0}, "on_each_pair's_order": {"agree": 5, "disagree": 0, "too_close_to_tell": 1}, "mean_difference": 0.02, "mean_absolute_difference_as_percent_of_the_mean_size": 3.7, "mean_absolute_difference_in_changes_between_members_as_percent_of_their_mean_size": 33.3}, "HSE06 against r²SCAN": {"on_each_member's_sign": {"agree": 4, "disagree": 0}, "on_each_pair's_order": {"agree": 6, "disagree": 0}, "mean_difference": -0.0475, "mean_absolute_difference_as_percent_of_the_mean_size": 7.1, "mean_absolute_difference_in_changes_between_members_as_percent_of_their_mean_size": 39.3}, "r²SCAN with spin–orbit coupling against r²SCAN": {"on_each_member's_sign": {"agree": 3, "disagree": 0}, "on_each_pair's_order": {"agree": 0, "disagree": 2, "too_close_to_tell": 1}, "mean_difference": 0.633, "mean_absolute_difference_as_percent_of_the_mean_size": 79.2, "mean_absolute_difference_in_changes_between_members_as_percent_of_their_mean_size": 180.0}}}]}